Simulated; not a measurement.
{"formula": "RbPbTaS4", "space_group": "P2_1/m", "property": "band gap", "method": {"name": "HSE06, without phonons or spin–orbit coupling, but for the values that name the coupling", "program": "dft", "known_error": "In our tests on 56 compounds of Tl, Pb or Bi, HSE06 without spin–orbit coupling missed the measured gap by 0.5 eV on average, and was usually too wide."}, "notes": ["HSE06's band edges were sought on its k-mesh, at points where the ground state's bands lie at or near their edges, and where its own levels pointed to a narrower gap. So a place that symmetry doesn't fix is usually taken from those bands, and is only rough.", "The change that spin–orbit coupling makes to the gap is from HSE06 made self-consistent with it.", "In our tests on 16 gaps under 4 eV, HSE06 with the coupling was 0.2 eV narrower than measured on average, and it can be 1 eV narrower in an ionic crystal.", "Coordinates of k are in the reciprocal axes of the conventional cell."], "structure": {"cell": {"a": 6.952, "b": 6.959, "c": 8.859, "beta": 107.42}, "sites": [["Rb", "2e", 0.228, 0.25, 0.4364], ["Pb", "2e", 0.2593, 0.25, 0.9472], ["Ta", "2e", 0.7138, 0.25, 0.8178], ["S", "2e", 0.9084, 0.25, 0.6528], ["S", "2e", 0.9149, 0.25, 0.0721], ["S", "4f", 0.4984, 0.0059, 0.2235]], "relaxed_in": "r²SCAN+rVV10", "starting_structure": "a calculated one from the Alexandria database"}, "values": {"band_gap_eV": 3.3, "gap_type": "indirect", "valence_top_at": "near k = (0.5, 0.38, −0.01)", "conduction_bottom_at": "near k = (0.5, 0.14, −0.47)", "least_direct_gap_eV": 3.43, "least_direct_gap_at": "near k = (0.53, 0.27, −0.12)", "band_gap_with_spin_orbit_eV": 3.04, "least_direct_gap_with_spin_orbit_eV": 3.09}, "ground_state": {"method": "r²SCAN+rVV10", "program": "dft", "energy_above_hull_meV_per_atom": 18, "band_gap_eV": 2.77, "band_gap_with_spin_orbit_eV": 2.54, "magnetic_order": "none"}, "run_times": {"this_property": ["HSE06 single point with band energies, 2 runs (14 atoms): 16 s (12 k-points, bands at 4 k-points) and 40 s (24 k-points, bands at 8 k-points) on 16 vCPUs (Intel Xeon).", "HSE06+SOC single point with band energies (14 atoms, 12 k-points, bands at 4 k-points): 75 s on 16 vCPUs (AMD EPYC).", "Together these used 35 vCPU-minutes."]}}